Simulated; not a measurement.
{"subject": "A step of wet etching: the Si–O bond of Si(OH)₃–OAs(OH)₂, attacked in water by water, with 3 further water molecules", "context": "The cluster is a free molecule that stands for one site of arsenic-doped oxide, with no lattice to hold it. The etchant is met in rinses and every aqueous bath. Clusters and etchants are crossed systematically, so this needn't be a workable etch, and one step's rate isn't a film's etch rate.", "cluster_smiles": "O[As](O)[O:2][Si:1](O)(O)O", "etchant_smiles": "[OH2:3]", "numbered_atoms": "1 is the centre, 2 leaves it, and 3 or an atom like it attacks. Protons on N, O, S and halogens are free to move, so the names are of the starting forms.", "total_charge": 0, "method": {"search": "A learned potential (OrbMol-v2), with a correction for the solvent that we fitted to DFT, searched at random for the complexes, intermediates and saddles, with protons passing directly or by way of the other molecules. It kept only paths on which the named etchant breaks the named bond, though a water may bind the centre too, and which leave the cluster's other bonds whole. So an attack by another of the molecules, on another bond or on a capping group may be faster. Most of that search ran on a quicker network that we taught to copy the potential, which then refined the lowest. All structures are closed shells, so no path by way of radicals, or of the solid's own electrons and holes, was searched.", "structures_and_vibrations": "B3LYP-D4 in PySCF, in a C-PCM continuum of water with SMD's radii (but at least 2 Å for metals), then converged the lowest candidates, followed each saddle downhill to both its ends by relaxations in short steps, and gave the vibrations, by differences of its forces. Its basis is def2-SVP on H to F, and def2-TZVP on heavier atoms without the main groups' f functions, with diffuse functions on N, chalcogens and halogens. Every structure, vibration and energy here is from DFT or beyond. ", "energies": "Final energies are single points by PySCF, in the def2-TZVPD basis with density fitting, in SMD's continuum of water at 25 °C, with SMD18's radii for Br and I and at least 2 Å for each metal. Elements past Kr have def2's scalar-relativistic core potentials, and there is no other relativity, no spin–orbit coupling and no counterpoise correction. The second continuum is C-PCM, with 1.2 times the van der Waals radii (1.32 Å for H, and at least 2.4 Å for metals) and no surface tensions. The values in a vacuum are on the same structures. There most ions with two or more negative charges don't bind their last electrons, which only the basis holds in. CCSD(T) is a composite estimate of its basis limit in a vacuum, with ωB97M-V's solvation energy added: Hartree–Fock in quadruple zeta, MP2's correlation extrapolated from triple and quadruple zeta (both by PySCF), and Psi4's DLPNO-CCSD(T) less its local MP2 in triple zeta, with its normal cut-offs, but for a tight one on pairs and looser ones on triples. The bases are jun-cc-pV(n+d)Z for H, B to F and Al to Cl, cc-pwCVnZ for the d block, and aug-cc-pwCVnZ less its highest diffuse shell for the heavier p block, with core potentials from Cu on. The d block's outer cores and the heavier p block's d shells are correlated, and other cores are frozen. On 14 small reactions of ours, the local approximation was 0.014 eV (0.6% of their mean size) from canonical CCSD(T) on average, and at most 0.04 eV (3%), and bound every complex a little too weakly.", "charges_and_bond_orders": "Charges, Wiberg's bond orders (both in intrinsic atomic orbitals) and frontier levels are ωB97M-V's in SMD. Atoms are numbered by their lines in that point's own structure, and angles are in degrees.", "free_energies": "A free energy adds to each method's energy the zero-point and thermal terms of a rigid rotor and harmonic oscillator, with Grimme's free-rotor entropy for soft modes, at 1 mol/L. Each state is the lowest arrangement that was found for it, with no symmetry number or entropy of conformers, so values are for one bond. Changes of conformer and of hydrogen bonds, the moves of protons away from an intermediate's centre or within the reactants' and products' complexes, and a metal's uptake of water are all taken to be fast.", "barriers_and_rates": "The barrier is the largest rise in free energy along the path, from the separate reactants, their complex, or any intermediate that is reached before that rise's top. B3LYP-D4, with estimated thermal terms, judges which minima off the path are so reached. But where such a minimum seemed deep enough to raise the barrier, and its way in lay within about 30 kJ/mol of that top, ωB97M-V at 25 °C settles it for all methods. Every method's barrier is along the path that is lowest by ωB97M-V, which needn't be its own lowest. Rates are Eyring's, with no tunnelling or recrossing. The continuum is that of pure water at 25 °C at every temperature, which is a rough stand-in for a hot or concentrated bath, and its own entropy is counted in the energy. Bringing molecules together costs a gas's entropy here, so a barrier from the separate reactants probably grows too fast with temperature, by roughly 15 kJ/mol in 100 K, and these rates give no reliable activation energy."}, "known_errors": "These calculations missed their check against measurements, in every method. On 31 measured rates of molecules in water, ωB97M-V's barriers are 13 kJ/mol (17%) off on average, which is over a hundredfold in rate. It orders 49 of 53 clearly different pairs of molecules' rates rightly, but its differences are about as far off as the measured ones are large. Against 19 etch rates of Si, Ge and their compounds, each taken as one site's barrier, it's 27 kJ/mol (30%) off, and orders only 16 of 21 clear pairs rightly, so it doesn't predict selectivities. Its 22 activation energies are 30 kJ/mol (51%) too low on average. No molecule tested an oxidation, fluoride's attack on Si, or any bond of Si or Ge but Si–O, and nothing tested HfO₂, ZrO₂, a low-k film or any III–V compound but AlN. For Si–O bonds, ωB97M-V's barriers are 13 kJ/mol (19%) too high on average for four methylsiloxanes with H₃O⁺ and OH⁻, but 30 (30%) too low against six etch rates of silica. In our own tests, three new searches in place of the one, with an earlier and less thorough way of following them up, moved 102 barriers by 4 kJ/mol (6%) on average, 13 of them by over 10, and by at most 26. Converging and vibrating the structures again in a triple-zeta basis on every atom moved 21 smaller cases' barriers by 1.2 kJ/mol (1.4%) on average, and by at most 4. The forces leave out the grid's response. Adding it, on a finer grid, moved 34 structures' free energies by 0.3 kJ/mol on average (0.4% of a typical barrier), and by at most 3.", "separate_reactants": {"about": "The zero of every level is the cluster alone at 1 mol/L, and the etchant together with its waters at 13.8 mol/L, which is pure water's 55.3 shared among such clusters, each in the continuum.", "cluster": {"centre": "Si5", "centre's_charge": 1.93, "centre's_neighbours": [{"atoms": "Si5–O4", "group": "O(As), which leaves", "length_ang": 1.64, "bond_order": 0.74, "charge": -0.97, "hydrogen_bonds_accepted": 0}, {"atoms": "Si5–O6", "group": "OH", "length_ang": 1.634, "bond_order": 0.75, "charge": -0.92, "hydrogen_bonds_accepted": 0, "angle_from_the_leaving_atom": 111}, {"atoms": "Si5–O7", "group": "OH", "length_ang": 1.636, "bond_order": 0.74, "charge": -0.92, "hydrogen_bonds_accepted": 0, "angle_from_the_leaving_atom": 112}, {"atoms": "Si5–O8", "group": "OH", "length_ang": 1.639, "bond_order": 0.75, "charge": -0.94, "hydrogen_bonds_accepted": 0, "angle_from_the_leaving_atom": 108}], "highest_filled_eV": -10.252, "lowest_empty_eV": 0.739}, "etchant_with_its_waters": {"molecules": "4 H₂O", "highest_filled_eV": -11.552}}, "mechanism": "associative: the centre takes a new group, and the bond breaks afterwards", "lowest_path_found": [{"point": "the reactants' complex", "molecules": "AsSiH₅O₆ + 4 H₂O", "free_energy_at_25_C_kJ_per_mol": {"ωB97M-V": 4.4, "PBE0-D3(BJ)": 0.8, "r²SCAN-D4": -0.8, "LC-ωPBE-D3(BJ)": 5.7, "ωB97M-V in C-PCM": 0.6}, "energy_without_thermal_terms_by_ωB97M-V_kJ_per_mol": -48.1, "centre": "Si5", "centre's_charge": 1.91, "centre's_neighbours": [{"atoms": "Si5–O4", "group": "O(As), which leaves", "length_ang": 1.641, "bond_order": 0.72, "charge": -0.96, "hydrogen_bonds_accepted": 0}, {"atoms": "Si5–O6", "group": "OH", "length_ang": 1.635, "bond_order": 0.75, "charge": -0.94, "hydrogen_bonds_accepted": 0, "angle_from_the_leaving_atom": 112}, {"atoms": "Si5–O7", "group": "OH", "length_ang": 1.636, "bond_order": 0.76, "charge": -0.95, "hydrogen_bonds_accepted": 0, "angle_from_the_leaving_atom": 110}, {"atoms": "Si5–O8", "group": "OH", "length_ang": 1.631, "bond_order": 0.76, "charge": -0.94, "hydrogen_bonds_accepted": 0, "angle_from_the_leaving_atom": 108}]}, {"point": "saddle 1", "what": "Between the two ends of its descents, Si5–O12 forms.", "unstable_mode_per_cm": "136i", "that_mode_mostly_changes": ["Si5–O12"], "free_energy_at_25_C_kJ_per_mol": {"ωB97M-V": 51.6, "PBE0-D3(BJ)": 55.1, "r²SCAN-D4": 49.9, "LC-ωPBE-D3(BJ)": 56.9, "ωB97M-V in C-PCM": 50.4}, "energy_without_thermal_terms_by_ωB97M-V_kJ_per_mol": -3.5, "centre": "Si5", "centre's_charge": 1.88, "centre's_neighbours": [{"atoms": "Si5–O4", "group": "O(As), which leaves", "length_ang": 1.688, "bond_order": 0.67, "charge": -0.96, "hydrogen_bonds_accepted": 0}, {"atoms": "Si5–O6", "group": "OH", "length_ang": 1.646, "bond_order": 0.74, "charge": -0.91, "hydrogen_bonds_accepted": 0, "angle_from_the_leaving_atom": 100}, {"atoms": "Si5–O7", "group": "OH", "length_ang": 1.647, "bond_order": 0.74, "charge": -0.93, "hydrogen_bonds_accepted": 0, "angle_from_the_leaving_atom": 103}, {"atoms": "Si5–O8", "group": "OH", "length_ang": 1.659, "bond_order": 0.7, "charge": -0.9, "hydrogen_bonds_accepted": 1, "angle_from_the_leaving_atom": 102}, {"atoms": "Si5–O12", "group": "OH₂", "length_ang": 2.379, "bond_order": 0.17, "charge": -0.75, "hydrogen_bonds_accepted": 0, "angle_from_the_leaving_atom": 176}], "other_imaginary_modes_counted_as_real_per_cm": ["58i"]}, {"point": "intermediate 1", "what": "an adduct", "molecules": "AsSiH₇O₇ + 3 H₂O", "free_energy_at_25_C_kJ_per_mol": {"ωB97M-V": 49.7, "PBE0-D3(BJ)": 50.0, "r²SCAN-D4": 44.0, "LC-ωPBE-D3(BJ)": 51.2, "ωB97M-V in C-PCM": 46.8}, "energy_without_thermal_terms_by_ωB97M-V_kJ_per_mol": -11.0, "centre": "Si5", "centre's_charge": 1.85, "centre's_neighbours": [{"atoms": "Si5–O4", "group": "O(As), which leaves", "length_ang": 1.742, "bond_order": 0.6, "charge": -0.96, "hydrogen_bonds_accepted": 0}, {"atoms": "Si5–O6", "group": "OH", "length_ang": 1.666, "bond_order": 0.71, "charge": -0.92, "hydrogen_bonds_accepted": 0, "angle_from_the_leaving_atom": 93}, {"atoms": "Si5–O7", "group": "OH", "length_ang": 1.663, "bond_order": 0.72, "charge": -0.94, "hydrogen_bonds_accepted": 0, "angle_from_the_leaving_atom": 98}, {"atoms": "Si5–O8", "group": "OH", "length_ang": 1.674, "bond_order": 0.68, "charge": -0.9, "hydrogen_bonds_accepted": 1, "angle_from_the_leaving_atom": 97}, {"atoms": "Si5–O12", "group": "OH₂", "length_ang": 1.968, "bond_order": 0.34, "charge": -0.7, "hydrogen_bonds_accepted": 0, "angle_from_the_leaving_atom": 175}]}, {"point": "saddle 2", "what": "Between the two ends of its descents, H20 moves from O8 to O10.", "unstable_mode_per_cm": "501i", "that_mode_mostly_changes": ["O10–H20", "O8–H20"], "free_energy_at_25_C_kJ_per_mol": {"ωB97M-V": 76.7, "PBE0-D3(BJ)": 67.4, "r²SCAN-D4": 60.0, "LC-ωPBE-D3(BJ)": 72.0, "ωB97M-V in C-PCM": 71.8}, "energy_without_thermal_terms_by_ωB97M-V_kJ_per_mol": 16.5, "note": "By ωB97M-V, with the thermal terms, it lies under a neighbouring minimum, and so is no barrier from that side.", "centre": "Si5", "centre's_charge": 1.86, "centre's_neighbours": [{"atoms": "Si5–O4", "group": "O(As), which leaves", "length_ang": 1.773, "bond_order": 0.57, "charge": -0.96, "hydrogen_bonds_accepted": 0}, {"atoms": "Si5–O6", "group": "OH", "length_ang": 1.676, "bond_order": 0.71, "charge": -0.92, "hydrogen_bonds_accepted": 0, "angle_from_the_leaving_atom": 90}, {"atoms": "Si5–O7", "group": "OH", "length_ang": 1.691, "bond_order": 0.66, "charge": -0.89, "hydrogen_bonds_accepted": 1, "angle_from_the_leaving_atom": 90}, {"atoms": "Si5–O8", "group": "OH₂", "length_ang": 1.754, "bond_order": 0.54, "charge": -0.77, "hydrogen_bonds_accepted": 0, "angle_from_the_leaving_atom": 90}, {"atoms": "Si5–O12", "group": "OH", "length_ang": 1.746, "bond_order": 0.57, "charge": -0.91, "hydrogen_bonds_accepted": 1, "angle_from_the_leaving_atom": 180}], "other_changing_bonds": [{"atoms": "O8–H20", "length_ang": 1.165, "bond_order": 0.46}, {"atoms": "O10–H20", "length_ang": 1.261, "bond_order": 0.37}]}, {"point": "intermediate 2", "what": "an adduct", "molecules": "AsSiH₆O₇⁻ + H₃O⁺ + 2 H₂O", "free_energy_at_25_C_kJ_per_mol": {"ωB97M-V": 79.5, "PBE0-D3(BJ)": 70.1, "r²SCAN-D4": 62.0, "LC-ωPBE-D3(BJ)": 75.7, "ωB97M-V in C-PCM": 76.4}, "energy_without_thermal_terms_by_ωB97M-V_kJ_per_mol": 9.7, "centre": "Si5", "centre's_charge": 1.84, "centre's_neighbours": [{"atoms": "Si5–O4", "group": "O(As), which leaves", "length_ang": 1.794, "bond_order": 0.55, "charge": -0.96, "hydrogen_bonds_accepted": 0}, {"atoms": "Si5–O6", "group": "OH", "length_ang": 1.681, "bond_order": 0.7, "charge": -0.92, "hydrogen_bonds_accepted": 0, "angle_from_the_leaving_atom": 89}, {"atoms": "Si5–O7", "group": "OH", "length_ang": 1.701, "bond_order": 0.65, "charge": -0.89, "hydrogen_bonds_accepted": 1, "angle_from_the_leaving_atom": 88}, {"atoms": "Si5–O8", "group": "OH", "length_ang": 1.711, "bond_order": 0.62, "charge": -0.87, "hydrogen_bonds_accepted": 1, "angle_from_the_leaving_atom": 92}, {"atoms": "Si5–O12", "group": "OH", "length_ang": 1.762, "bond_order": 0.56, "charge": -0.9, "hydrogen_bonds_accepted": 1, "angle_from_the_leaving_atom": 177}]}, {"point": "saddle 3", "what": "Between the two ends of its descents, Si5–O4 breaks and H19 moves from O9 to O4.", "unstable_mode_per_cm": "528i", "that_mode_mostly_changes": ["O4–H19", "O9–H19"], "free_energy_at_25_C_kJ_per_mol": {"ωB97M-V": 80.5, "PBE0-D3(BJ)": 72.8, "r²SCAN-D4": 67.4, "LC-ωPBE-D3(BJ)": 74.7, "ωB97M-V in C-PCM": 85.9}, "energy_without_thermal_terms_by_ωB97M-V_kJ_per_mol": 27.3, "centre": "Si5", "centre's_charge": 1.85, "centre's_neighbours": [{"atoms": "Si5–O4", "group": "O(As), which leaves", "length_ang": 1.878, "bond_order": 0.45, "charge": -0.86, "hydrogen_bonds_accepted": 1}, {"atoms": "Si5–O6", "group": "OH", "length_ang": 1.689, "bond_order": 0.66, "charge": -0.88, "hydrogen_bonds_accepted": 1, "angle_from_the_leaving_atom": 87}, {"atoms": "Si5–O7", "group": "OH", "length_ang": 1.73, "bond_order": 0.61, "charge": -0.96, "hydrogen_bonds_accepted": 0, "angle_from_the_leaving_atom": 176}, {"atoms": "Si5–O8", "group": "OH", "length_ang": 1.674, "bond_order": 0.71, "charge": -0.92, "hydrogen_bonds_accepted": 0, "angle_from_the_leaving_atom": 88}, {"atoms": "Si5–O10", "group": "OH", "length_ang": 1.704, "bond_order": 0.63, "charge": -0.86, "hydrogen_bonds_accepted": 2, "angle_from_the_leaving_atom": 86}], "other_changing_bonds": [{"atoms": "O4–H19", "length_ang": 1.271, "bond_order": 0.37}, {"atoms": "O9–H19", "length_ang": 1.16, "bond_order": 0.47}]}, {"point": "the products' complex", "molecules": "SiH₄O₄ + AsH₃O₃ + 3 H₂O", "free_energy_at_25_C_kJ_per_mol": {"ωB97M-V": 13.6, "PBE0-D3(BJ)": 5.4, "r²SCAN-D4": 2.8, "LC-ωPBE-D3(BJ)": 13.6, "ωB97M-V in C-PCM": 15.0}, "energy_without_thermal_terms_by_ωB97M-V_kJ_per_mol": -43.4, "centre": "Si5", "centre's_charge": 1.94, "centre's_neighbours": [{"atoms": "Si5–O4", "group": "OH(As), which leaves", "length_ang": 3.593, "bond_order": 0, "charge": -0.82, "hydrogen_bonds_accepted": 1}, {"atoms": "Si5–O6", "group": "OH", "length_ang": 1.633, "bond_order": 0.76, "charge": -0.95, "hydrogen_bonds_accepted": 0}, {"atoms": "Si5–O7", "group": "OH", "length_ang": 1.638, "bond_order": 0.74, "charge": -0.92, "hydrogen_bonds_accepted": 0}, {"atoms": "Si5–O8", "group": "OH", "length_ang": 1.64, "bond_order": 0.73, "charge": -0.92, "hydrogen_bonds_accepted": 1}, {"atoms": "Si5–O12", "group": "OH", "length_ang": 1.633, "bond_order": 0.76, "charge": -0.95, "hydrogen_bonds_accepted": 0}]}], "barrier": {"at_25_C_kJ_per_mol": {"ωB97M-V": 80.5, "PBE0-D3(BJ)": 72.8, "r²SCAN-D4": 68.2, "LC-ωPBE-D3(BJ)": 75.7, "ωB97M-V in C-PCM": 85.9}, "range_over_the_methods_kJ_per_mol": 17.7, "that_range_as_percent_of_ωB97M-V's_barrier": 22, "by_ωB97M-V_it_runs": "from the separate reactants to saddle 3", "its_parts_by_ωB97M-V_kJ_per_mol": {"energy_in_a_vacuum": 14.4, "the_continuum": 13.0, "zero_point_energy": 4.1, "thermal_enthalpy": -4.4, "minus_T_times_entropy": 53.5}, "the_same_rise_by_the_structures'_B3LYP-D4_kJ_per_mol": 78.5}, "rates": [{"celsius": 25, "barrier_by_ωB97M-V_kJ_per_mol": 80.5, "log10_of_the_rate_per_second_in_pure_water": {"ωB97M-V": -1.3, "PBE0-D3(BJ)": 0.0, "r²SCAN-D4": 0.8, "LC-ωPBE-D3(BJ)": -0.5, "ωB97M-V in C-PCM": -2.3}}, {"celsius": 80, "barrier_by_ωB97M-V_kJ_per_mol": 90.9, "log10_of_the_rate_per_second_in_pure_water": {"ωB97M-V": -0.6, "PBE0-D3(BJ)": 0.6, "r²SCAN-D4": 1.4, "LC-ωPBE-D3(BJ)": 0.0, "ωB97M-V in C-PCM": -1.4}}, {"celsius": 160, "barrier_by_ωB97M-V_kJ_per_mol": 107.5, "log10_of_the_rate_per_second_in_pure_water": {"ωB97M-V": 0.0, "PBE0-D3(BJ)": 1.1, "r²SCAN-D4": 1.8, "LC-ωPBE-D3(BJ)": 0.5, "ωB97M-V in C-PCM": -0.5}}], "another_path": {"mechanism": "associative: the centre takes a new group, and the bond breaks afterwards", "points": ["the reactants' complex", "saddle 1", "intermediate 1", "saddle 2", "intermediate 2", {"point": "saddle 4", "what": "Between the two ends of its descents, H19 moves from O9 to O4.", "unstable_mode_per_cm": "510i", "that_mode_mostly_changes": ["O4–H19", "O9–H19"], "free_energy_at_25_C_kJ_per_mol": {"ωB97M-V": 83.2, "PBE0-D3(BJ)": 76.3, "r²SCAN-D4": 70.9, "LC-ωPBE-D3(BJ)": 77.8, "ωB97M-V in C-PCM": 87.0}, "energy_without_thermal_terms_by_ωB97M-V_kJ_per_mol": 28.5, "centre": "Si5", "centre's_charge": 1.85, "centre's_neighbours": [{"atoms": "Si5–O4", "group": "O(As), which leaves", "length_ang": 1.852, "bond_order": 0.46, "charge": -0.86, "hydrogen_bonds_accepted": 1}, {"atoms": "Si5–O6", "group": "OH", "length_ang": 1.685, "bond_order": 0.67, "charge": -0.88, "hydrogen_bonds_accepted": 1, "angle_from_the_leaving_atom": 88}, {"atoms": "Si5–O7", "group": "OH", "length_ang": 1.742, "bond_order": 0.61, "charge": -0.96, "hydrogen_bonds_accepted": 0, "angle_from_the_leaving_atom": 178}, {"atoms": "Si5–O8", "group": "OH", "length_ang": 1.676, "bond_order": 0.71, "charge": -0.92, "hydrogen_bonds_accepted": 0, "angle_from_the_leaving_atom": 85}, {"atoms": "Si5–O10", "group": "OH", "length_ang": 1.71, "bond_order": 0.63, "charge": -0.86, "hydrogen_bonds_accepted": 2, "angle_from_the_leaving_atom": 87}], "other_changing_bonds": [{"atoms": "O4–H19", "length_ang": 1.274, "bond_order": 0.36}, {"atoms": "O9–H19", "length_ang": 1.158, "bond_order": 0.47}]}, {"point": "intermediate 3", "what": "an adduct", "molecules": "AsSiH₇O₇ + 3 H₂O", "free_energy_at_25_C_kJ_per_mol": {"ωB97M-V": 62.8, "PBE0-D3(BJ)": 64.4, "r²SCAN-D4": 58.7, "LC-ωPBE-D3(BJ)": 64.4, "ωB97M-V in C-PCM": 60.6}, "energy_without_thermal_terms_by_ωB97M-V_kJ_per_mol": 2.2, "centre": "Si5", "centre's_charge": 1.87, "centre's_neighbours": [{"atoms": "Si5–O4", "group": "OH(As), which leaves", "length_ang": 1.951, "bond_order": 0.36, "charge": -0.78, "hydrogen_bonds_accepted": 0}, {"atoms": "Si5–O6", "group": "OH", "length_ang": 1.676, "bond_order": 0.68, "charge": -0.91, "hydrogen_bonds_accepted": 0, "angle_from_the_leaving_atom": 82}, {"atoms": "Si5–O7", "group": "OH", "length_ang": 1.716, "bond_order": 0.63, "charge": -0.95, "hydrogen_bonds_accepted": 0, "angle_from_the_leaving_atom": 177}, {"atoms": "Si5–O8", "group": "OH", "length_ang": 1.67, "bond_order": 0.71, "charge": -0.92, "hydrogen_bonds_accepted": 0, "angle_from_the_leaving_atom": 88}, {"atoms": "Si5–O9", "group": "OH", "length_ang": 1.68, "bond_order": 0.67, "charge": -0.89, "hydrogen_bonds_accepted": 1, "angle_from_the_leaving_atom": 84}]}, {"point": "saddle 5", "what": "Between the two ends of its descents, Si5–O4 breaks.", "unstable_mode_per_cm": "133i", "that_mode_mostly_changes": ["O4–Si5"], "free_energy_at_25_C_kJ_per_mol": {"ωB97M-V": 61.7, "PBE0-D3(BJ)": 64.2, "r²SCAN-D4": 58.6, "LC-ωPBE-D3(BJ)": 64.8, "ωB97M-V in C-PCM": 56.8}, "energy_without_thermal_terms_by_ωB97M-V_kJ_per_mol": 3.8, "note": "By ωB97M-V, with the thermal terms, it lies under a neighbouring minimum, and so is no barrier from that side.", "centre": "Si5", "centre's_charge": 1.9, "centre's_neighbours": [{"atoms": "Si5–O4", "group": "OH(As), which leaves", "length_ang": 2.221, "bond_order": 0.23, "charge": -0.79, "hydrogen_bonds_accepted": 0}, {"atoms": "Si5–O6", "group": "OH", "length_ang": 1.659, "bond_order": 0.71, "charge": -0.91, "hydrogen_bonds_accepted": 0, "angle_from_the_leaving_atom": 79}, {"atoms": "Si5–O7", "group": "OH", "length_ang": 1.683, "bond_order": 0.68, "charge": -0.94, "hydrogen_bonds_accepted": 0, "angle_from_the_leaving_atom": 177}, {"atoms": "Si5–O8", "group": "OH", "length_ang": 1.653, "bond_order": 0.73, "charge": -0.92, "hydrogen_bonds_accepted": 0, "angle_from_the_leaving_atom": 82}, {"atoms": "Si5–O9", "group": "OH", "length_ang": 1.664, "bond_order": 0.69, "charge": -0.89, "hydrogen_bonds_accepted": 1, "angle_from_the_leaving_atom": 80}]}, "the products' complex"], "barrier_at_25_C_kJ_per_mol": {"ωB97M-V": 83.2, "PBE0-D3(BJ)": 76.3, "r²SCAN-D4": 71.7, "LC-ωPBE-D3(BJ)": 77.8, "ωB97M-V in C-PCM": 87.0}}, "net_reaction": {"about": "That bond's reaction with the neutral reagent, between separate molecules in the continuum with no explicit water, each at 1 mol/L but for water, which is pure. Against eight measured equilibria, ωB97M-V's net reactions are 28 kJ/mol (109%) too favourable for the four in which HF replaces a borate's OH, and 6 (47%) off on average for the rest.", "smiles": "O + O[As](O)O[Si](O)(O)O >> O[As](O)O + O[Si](O)(O)O", "free_energy_at_25_C_kJ_per_mol": {"ωB97M-V": -7.1, "PBE0-D3(BJ)": -7.9, "r²SCAN-D4": -9.6, "LC-ωPBE-D3(BJ)": -6.8, "CCSD(T)": -7.4, "ωB97M-V in C-PCM": -6.6}, "energy_without_thermal_terms_by_ωB97M-V_kJ_per_mol": 17.4}, "other_saddles_or_held_points": {"about": "These are the structures' own B3LYP-D4 energies, with no thermal terms, above the reactants' complex. None is on the paths above.", "list": [{"between": ["the reactants' complex", "intermediate 2"], "is_a_saddle": true, "energy_kJ_per_mol": 80.8, "changing_bonds_ang": ["Si–O 1.86", "O–H 1.14", "O–H 1.29"]}, {"between": ["the products' complex", "intermediate 1"], "is_a_saddle": true, "energy_kJ_per_mol": 96.2, "changing_bonds_ang": ["O–Si 2.37", "O–H 1.03", "O–H 1.54"]}]}, "starts_in_the_search": 9832, "series": ["Si(OH)₃ bound to a glass's dopant through O, in which what changes is the group that leaves", "Si(OH)₃–OAs(OH)₂ with each etchant"], "structures_ang": {"the separate cluster": ["O 0.049 -1.047 -2.097", "As 0.842 -1.771 -0.640", "O -0.822 -2.113 0.030", "O 1.119 -0.210 0.265", "Si 0.146 1.075 0.567", "O 0.611 1.853 1.927", "O 0.305 2.257 -0.554", "O -1.400 0.542 0.675", "H 0.718 -0.869 -2.780", "H -0.749 -2.707 0.797", "H 0.531 1.386 2.773", "H 0.147 2.025 -1.481", "H -1.497 -0.423 0.518"], "the reactants' complex": ["O 1.522 -1.738 -0.646", "As 1.475 -1.398 1.132", "O -0.137 -2.158 1.541", "O 0.692 0.221 1.067", "Si 0.755 1.632 0.230", "O 2.284 2.192 0.081", "O 0.114 1.419 -1.260", "O -0.059 2.762 1.079", "O -0.932 -1.029 -1.702", "O -2.549 1.725 1.461", "O -2.378 -0.929 0.603", "O 3.428 0.226 -1.492", "H 0.647 -1.582 -1.086", "H -0.018 -3.060 1.883", "H 2.847 1.602 -0.477", "H -0.298 0.550 -1.489", "H -0.997 2.497 1.265", "H -1.368 -1.297 -2.525", "H -1.612 -1.070 -0.986", "H -3.217 2.141 0.895", "H -2.513 0.784 1.162", "H -1.649 -1.424 1.052", "H -3.182 -1.449 0.751", "H 2.832 -0.532 -1.300", "H 4.311 -0.084 -1.240"], "saddle 1": ["O 1.177 -1.172 2.251", "As -0.146 -0.236 3.088", "O 0.226 1.345 2.195", "O -1.380 -0.788 1.931", "Si -1.468 -0.773 0.246", "O -2.951 -1.453 0.032", "O -1.332 0.829 -0.115", "O -0.153 -1.692 -0.177", "O 0.134 0.761 -3.326", "O 1.887 -0.237 -1.513", "O 2.348 1.662 0.447", "O -1.702 -0.880 -2.120", "H 1.946 -1.281 2.836", "H 0.089 2.100 2.793", "H -3.416 -1.640 0.862", "H -0.888 1.313 0.611", "H 0.422 -1.860 0.597", "H 0.851 0.495 -2.691", "H -0.047 1.692 -3.126", "H 1.206 -0.807 -1.098", "H 2.088 0.438 -0.821", "H 3.168 1.494 0.936", "H 1.629 1.534 1.108", "H -1.092 -0.253 -2.586", "H -2.595 -0.591 -2.360"], "intermediate 1": ["O 1.179 -1.262 2.200", "As -0.184 -0.356 3.024", "O 0.261 1.277 2.255", "O -1.374 -0.802 1.809", "Si -1.459 -0.731 0.070", "O -2.991 -1.384 0.028", "O -1.249 0.911 -0.092", "O -0.117 -1.683 -0.235", "O 0.129 0.554 -3.244", "O 1.987 -0.295 -1.486", "O 2.419 1.553 0.535", "O -1.678 -0.766 -1.886", "H 1.871 -1.496 2.840", "H 0.201 1.981 2.922", "H -3.347 -1.550 0.913", "H -0.867 1.310 0.715", "H 0.402 -1.852 0.577", "H 0.905 0.354 -2.652", "H -0.002 1.513 -3.181", "H 1.296 -0.862 -1.077", "H 2.170 0.385 -0.794", "H 2.372 2.464 0.209", "H 1.657 1.467 1.157", "H -1.015 -0.222 -2.425", "H -2.565 -0.507 -2.183"], "saddle 2": ["O 1.029 0.132 2.452", "As -0.763 0.365 2.989", "O -1.002 1.895 2.055", "O -1.430 -0.775 1.818", "Si -1.297 -1.005 0.065", "O -2.273 -2.363 0.178", "O -1.788 0.595 -0.174", "O 0.436 -1.222 0.233", "O 0.302 0.357 -3.261", "O 1.998 -0.138 -1.264", "O 2.309 1.755 0.609", "O -1.161 -1.221 -1.663", "H 1.557 -0.204 3.197", "H -1.281 1.646 1.137", "H -2.531 -2.561 1.090", "H -1.824 0.869 -1.102", "H 0.785 -0.920 1.113", "H 1.477 0.176 -2.057", "H -0.088 1.244 -3.290", "H 1.167 -0.760 -0.548", "H 2.177 0.662 -0.693", "H 1.775 2.553 0.475", "H 1.843 1.255 1.321", "H -1.085 -2.140 -1.954", "H -0.333 -0.196 -2.727"], "intermediate 2": ["O 1.247 -0.969 2.407", "As -0.309 -0.164 3.034", "O 0.056 1.411 2.168", "O -1.413 -0.844 1.842", "Si -1.470 -0.775 0.050", "O -2.734 -1.884 0.067", "O -1.658 0.911 0.168", "O 0.133 -1.358 -0.080", "O 0.061 1.020 -2.964", "O 1.791 0.138 -1.298", "O 2.228 1.821 0.584", "O -1.597 -0.636 -1.703", "H 1.504 -1.673 3.026", "H -0.583 1.471 1.409", "H -2.933 -2.198 0.961", "H -1.732 1.362 -0.685", "H 0.585 -1.466 0.787", "H 1.216 0.577 -2.026", "H -0.624 0.392 -2.585", "H 1.141 -0.526 -0.839", "H 2.005 0.840 -0.574", "H 1.503 1.650 1.242", "H 3.056 1.636 1.054", "H -1.669 -1.484 -2.162", "H 0.195 0.747 -3.884"], "saddle 3": ["O 0.729 2.104 2.430", "As 1.501 0.997 1.235", "O 1.265 -0.588 2.098", "O 0.064 0.838 0.108", "Si -1.707 0.310 0.440", "O -1.728 1.444 1.691", "O -3.302 -0.292 0.733", "O -2.090 0.810 -1.111", "O 0.978 0.004 -1.983", "O -1.056 -1.227 0.784", "O 0.441 -2.447 -1.203", "O 3.549 0.619 -1.766", "H -0.254 1.971 2.368", "H 0.429 -1.005 1.777", "H -2.530 1.398 2.233", "H -4.012 0.285 0.422", "H -1.413 1.328 -1.568", "H 1.965 0.188 -1.950", "H 0.533 0.439 -1.004", "H -1.735 -1.859 1.067", "H 4.161 -0.124 -1.894", "H -0.123 -2.097 -0.471", "H 0.855 -0.985 -1.846", "H -0.158 -2.962 -1.764", "H 3.636 0.852 -0.826"], "the products' complex": ["O -1.911 -2.129 0.488", "As -2.316 -0.596 1.305", "O -0.633 -0.225 2.021", "O -2.106 0.431 -0.172", "Si 0.781 -0.823 -1.904", "O -0.657 -0.182 -2.333", "O 1.481 -1.473 -3.234", "O 0.513 -2.051 -0.851", "O 0.875 1.714 0.822", "O 1.527 -1.903 1.592", "O -1.502 3.022 0.350", "O 1.809 0.279 -1.276", "H -1.081 -2.088 -0.053", "H -0.734 -0.054 2.973", "H -1.248 0.062 -1.571", "H 1.687 -0.891 -3.981", "H 1.025 -2.051 0.007", "H 1.555 2.043 1.430", "H 0.373 1.023 1.324", "H 2.332 -1.367 1.663", "H 0.791 -1.295 1.841", "H -1.501 3.560 -0.457", "H -0.563 2.758 0.489", "H -2.000 1.399 0.044", "H 1.501 0.837 -0.516"], "saddle 4": ["O 0.773 2.037 2.497", "As 1.533 1.062 1.183", "O 1.424 -0.596 1.923", "O 0.052 0.916 0.115", "Si -1.675 0.355 0.481", "O -1.702 1.491 1.725", "O -3.299 -0.134 0.876", "O -2.000 0.759 -1.114", "O 0.882 0.178 -2.046", "O -1.002 -1.185 0.795", "O 0.304 -2.309 -1.380", "O 3.469 0.756 -1.888", "H -0.211 1.926 2.429", "H 0.559 -0.999 1.668", "H -2.515 1.466 2.251", "H -3.683 -0.821 0.313", "H -2.929 0.642 -1.356", "H 1.869 0.355 -2.029", "H 0.462 0.579 -1.044", "H -1.645 -1.813 1.156", "H 4.060 -0.003 -2.025", "H -0.141 -2.008 -0.552", "H 0.761 -0.814 -1.938", "H 1.062 -2.837 -1.087", "H 3.590 0.997 -0.954"], "intermediate 3": ["O -1.509 1.625 1.234", "As -0.816 0.196 2.143", "O 0.655 1.045 2.670", "O -0.048 -0.665 0.667", "Si -0.987 -1.636 -0.740", "O -2.328 -1.175 0.154", "O -1.817 -2.405 -2.030", "O -0.157 -3.005 -0.263", "O -0.234 -0.538 -1.766", "O 2.551 -0.427 0.372", "O -0.071 2.136 -1.070", "O 2.031 2.218 0.603", "H -2.439 1.442 1.015", "H 1.135 1.533 1.948", "H -3.174 -1.424 -0.242", "H -2.213 -3.260 -1.813", "H 0.367 -2.909 0.544", "H -0.663 2.069 -0.286", "H -0.424 -0.712 -2.700", "H 2.822 -0.684 -0.523", "H 0.952 -0.558 0.558", "H -0.063 1.208 -1.402", "H 1.326 2.302 -0.097", "H 2.501 3.064 0.639", "H 2.601 0.558 0.388"], "saddle 5": ["O -1.478 1.620 1.273", "As -0.747 0.212 2.206", "O 0.703 1.116 2.725", "O -0.001 -0.672 0.782", "Si -1.072 -1.732 -0.849", "O -2.340 -1.185 0.071", "O -1.853 -2.484 -2.137", "O -0.237 -3.029 -0.254", "O -0.239 -0.608 -1.748", "O 2.629 -0.375 0.371", "O -0.095 2.090 -1.051", "O 2.035 2.259 0.587", "H -2.415 1.429 1.098", "H 1.175 1.581 1.985", "H -3.213 -1.370 -0.305", "H -2.289 -3.326 -1.947", "H 0.238 -2.855 0.571", "H -0.672 2.022 -0.255", "H -0.342 -0.732 -2.705", "H 2.857 -0.627 -0.537", "H 0.979 -0.527 0.637", "H -0.076 1.161 -1.373", "H 1.317 2.307 -0.102", "H 2.496 3.111 0.579", "H 2.640 0.611 0.377"]}, "run_times": ["search by a learned potential (OrbMol-v2) plus a model of solvation (25 atoms): 595 s on 32 vCPUs (Intel Xeon).", "convergence of saddles, with the descents to their ends, by B3LYP-D4 in C-PCM water, in PySCF, 7 runs (25 atoms): 440 to 844 s each on 8 vCPUs (AMD EPYC, Intel Xeon).", "relaxation of the lowest candidates by B3LYP-D4 in C-PCM water, in PySCF, 7 runs (25 atoms): 37 to 580 s each on 8 vCPUs (AMD EPYC, Intel Xeon).", "vibrations by B3LYP-D4 in C-PCM water, in PySCF, 11 runs (13 to 25 atoms): 223 to 1,259 s each on 16 vCPUs (AMD EPYC, Intel Xeon).", "search by a learned potential (OrbMol-v2) plus a model of solvation, 2 runs (12 to 13 atoms): 99 to 287 s each on 16 vCPUs (AMD EPYC, Intel Xeon).", "relaxation of the lowest candidates by B3LYP-D4 in C-PCM water, in PySCF, 5 runs (3 to 13 atoms): 17 to 350 s each on 4 vCPUs (AMD EPYC).", "vibrations by B3LYP-D4 in C-PCM water, in PySCF, 4 runs (3 to 12 atoms): 7 to 235 s each on 4 vCPUs (AMD EPYC, Intel Xeon).", "search by a learned potential (OrbMol-v2) plus a model of solvation, 3 runs (3 to 9 atoms): 10 to 208 s each on 4 vCPUs (AMD EPYC).", "def2-TZVPD single points in PySCF, in four functionals in SMD water, and in ωB97M-V also in C-PCM and a vacuum, 15 runs (3 to 25 atoms): 18 to 1,192 s each on 4 vCPUs (AMD EPYC, Intel Xeon)."]}